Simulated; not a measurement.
{"formula": "Y3ZrAl8", "space_group": "R3m", "property": "Bader charges", "method": {"name": "r²SCAN, with Bader's analysis of the density", "program": "our DFT code", "known_error": "In our tests on over 100 crystals, our DFT code's and VASP's mean charges of an element differed by 0.01 e in the median, and by about 0.3 e at most, in perchlorates, where our DFT code's match a calculation with all the electrons."}, "notes": ["Sites are numbered by element in the order of the structure's list, and are given only where an element's atoms differ by 0.05 e or more.", "A Bader charge is not an oxidation state: in a salt it's usually smaller, and in an alloy it also counts how the atoms share the space.", "Our own script averages the atoms' charges, and gives any maximum of the density on a bond between two like atoms of a non-metal or metalloid to those atoms.", "Electrons between the atoms, as in an electride, count as an atom's unless the density has a maximum there."], "values": {"mean_charges_e": {"Y": 1.38, "Zr": 0.96, "Al": -0.64}, "charges_of_unlike_sites_e": {"Al1": -0.57, "Al2": -0.72, "Al3": -0.62, "Al4": -0.66}, "mean_basin_volumes_Å3": {"Y": 16.7, "Zr": 19.1, "Al": 20.6}}, "structure": {"cell": {"a": 5.488, "c": 26.902}, "sites": [["Y", "3a", 0, 0, 0], ["Y", "3a", 0, 0, 0.1256], ["Y", "3a", 0, 0, 0.5013], ["Zr", "3a", 0, 0, 0.6258], ["Al", "3a", 0, 0, 0.3129], ["Al", "3a", 0, 0, 0.8132], ["Al", "9b", 0.1664, 0.8336, 0.8981], ["Al", "9b", 0.1675, 0.8325, 0.3948]], "relaxed_in": "r²SCAN", "starting_structure": "a calculated one from the Alexandria database"}, "ground_state": {"method": "r²SCAN", "program": "our DFT code", "energy_above_hull_meV_per_atom": 17, "magnetic_order": "none"}, "run_times": {"this_property": ["Our DFT code, r²SCAN single point with Bader charges (12 atoms, 500 k-points): 35 s on 4 vCPUs (AMD EPYC)."]}}